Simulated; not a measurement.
{"formula": "Hg3Se2Br2", "space_group": "C2/m", "property": "an insulator's quasiparticle gap, as photoemission measures it", "method": {"name": "G₀W₀, starting from the crystal as relaxed in r²SCAN+rVV10", "program": "dft", "settings": {"start": "HSE06"}, "as_run": ["G₀W₀ from HSE06, by the DFT code, on the structure that r²SCAN+rVV10 relaxed in the DFT code, with the screening's full dependence on frequency and without spin–orbit coupling or phonons."], "by_quantity": ["band gap, least direct gap: G₀W₀ from HSE06"], "in_general": "One step of many-body perturbation theory corrects a starting functional's band edges for screened exchange and correlation. Excitons, phonons and spin–orbit coupling, which usually lower absorption edges, are left out. Started from r²SCAN it averaged 0.1 eV above 24 simple solids' measured gaps, and started from HSE06 0.3, scattering by 0.2. From r²SCAN, shallow filled d levels left gaps too narrow, by 1.4 eV in CuCl and 0.5 in ZnO, probably partly because our basis is incomplete. The DFT code calculates the quasiparticle levels. Our own scripts extrapolate them in plane waves and k-points, interpolate the corrections onto the crystal's denser bands, and for heavy atoms may estimate spin–orbit coupling from its effect in r²SCAN."}, "notes": ["G₀W₀ from HSE06, by the DFT code, on the structure that r²SCAN+rVV10 relaxed in the DFT code, with the screening's full dependence on frequency and without spin–orbit coupling or phonons."], "values": {"band_gap_by_G₀W₀_from_HSE06_in_eV": 2.93, "least_direct_gap_by_G₀W₀_from_HSE06_in_eV": 3.07, "excess_of_the_least_direct_gap_over_the_band_gap_by_G₀W₀_from_HSE06_in_eV": 0.13}, "structure": {"cell": {"a": 17.515, "b": 9.339, "c": 9.889, "beta": 90.53}, "sites": [["Hg", "4e", 0.25, 0.25, 0], ["Hg", "4g", 0, 0.2382, 0], ["Hg", "4i", 0.2262, 0, 0.2842], ["Hg", "4i", 0.4723, 0, 0.7263], ["Hg", "8j", 0.1231, 0.224, 0.7044], ["Se", "8j", 0.0202, 0.232, 0.2535], ["Se", "8j", 0.2334, 0.268, 0.2538], ["Br", "4i", 0.1173, 0, 0.5057], ["Br", "4i", 0.1272, 0, 0.9764], ["Br", "4i", 0.3762, 0, 0.4718], ["Br", "4i", 0.3768, 0, 0.0259]], "relaxed_in": "r²SCAN+rVV10", "starting_structure": "a measured one from the Crystallography Open Database"}, "notes_on_the_results": {"notes": ["Band gap by G₀W₀: 2.93 eV, indirect, from the zone-boundary point k = (1, 0, 0) to Γ. The least direct gap is 3.07 eV, at Γ. Here k is in the reciprocal axes of the conventional cell.", "In HSE06, G₀W₀'s two edge states lie 2.33 eV apart. With bare exact exchange in place of HSE06's exchange and correlation they would lie 8.0 eV apart, so screening takes back 5.0 eV. The quasiparticles' weights Z are 0.79 at the top and 0.82 at the bottom.", "Convergence: 8 k-points, with the screening and the empty bands cut off at 100 eV, give an unconverged 2.84 eV. Extrapolating the mesh, from 4 and 8 points, changes that by 0.00 eV. Extrapolating the basis, by runs with harder PAW files and cutoffs of up to 260 eV on a coarser mesh, from r²SCAN, and by a remainder that is fitted to higher cutoffs in small cells, changes it by +0.10 eV. The numerical error is about ±0.06 eV, mostly from the basis.", "Spin–orbit coupling narrows r²SCAN's gap by 0.05 eV."], "on_the_method": {"caveats": ["The numerical error is about ±0.06 eV, mostly from the basis."], "uncertainty_of_the_calculation": {"band gap": "0.06 eV"}}}, "run_times": {"this_calculation": ["G₀W₀@HSE06 quasiparticle energies with their ground state (28 atoms, 4 k-points, 2,048 bands, 100 eV screening cutoff): 2.4 min on 16 vCPUs (Intel Xeon).", "G₀W₀@HSE06 quasiparticle energies with their ground state (28 atoms, 2×2×2 k-mesh, 2,048 bands, 100 eV screening cutoff): 4.5 min on 60 vCPUs (AMD EPYC).", "G₀W₀@r²SCAN quasiparticle energies with their ground state (28 atoms, 1 k-point, 2,048 bands, 100 eV screening cutoff): 48 s on 4 vCPUs (AMD EPYC).", "G₀W₀@r²SCAN quasiparticle energies with their ground state, 2 runs (28 atoms, 1 k-point): 44 s (2,228 bands, 105 eV screening cutoff) and 65 s (4,144 bands, 165 eV screening cutoff) on 16 vCPUs (AMD EPYC).", "G₀W₀@r²SCAN quasiparticle energies with their ground state (28 atoms, 1 k-point, 7,951 bands, 260 eV screening cutoff): 3.5 min on 60 vCPUs (AMD EPYC).", "r²SCAN single point (28 atoms, 18 k-points): 31 s on 4 vCPUs (AMD EPYC).", "r²SCAN single point (28 atoms, 50 k-points): 51 s on 16 vCPUs (Intel Xeon).", "r²SCAN single point with band energies, 2 runs (28 atoms, 18 k-points): 18 s (bands at 10 k-points) and 29 s (bands at 51 k-points) on 16 vCPUs.", "r²SCAN+SOC single point with band energies (28 atoms, 18 k-points, with a search for the band edges over many further k-points): 54 s on 16 vCPUs (AMD EPYC).", "Together these used 9.8 vCPU-hours."]}}